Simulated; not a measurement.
{"formula": "BaLaZnRuO6", "space_group": "I-4", "property": "magnetic ordering temperature, exchange couplings and magnons", "method": {"name": "r²SCAN fit to collinear orders' energies, with a classical Monte Carlo", "program": "The DFT code and UppASD 6.0.2", "known_error": "On insulators in our tests, it came within a quarter of the measured ordering temperature for 8 of 17, and was mostly too high."}, "notes": ["The couplings are from the energies of collinear orders, with the relaxed crystal held. 14 runs were made, in cells of up to 40 atoms. The k-meshes have 16 to 36 points.", "The Curie–Weiss temperature is much rougher than an ordering temperature, and can have the wrong sign where couplings compete.", "A coupling's neighbours are the number of such pairs that an atom of its first site has, on average.", "With the same couplings, quantum spins S would have mean-field and Curie–Weiss temperatures (S + 1)/S times as large as these classical ones.", "The remaining notes are on the crystal's structure and ground state.", "r²SCAN can choose the wrong magnetic order, or give one to a crystal that really has none."], "caution": "Some of these results are doubtful; see the notes after them.", "structure": {"cell": {"a": 5.602, "c": 8.131}, "sites": [["Ba", "2a", 0, 0, 0], ["La", "2b", 0, 0, 0.5], ["Zn", "2c", 0, 0.5, 0.25], ["Ru", "2d", 0, 0.5, 0.75], ["O", "4f", 0, 0.5, 0.5089], ["O", "8g", 0.1961, 0.2112, 0.7329]], "relaxed_in": "r²SCAN", "starting_structure": "a calculated one from the Materials Project"}, "values": {"neel_temperature_K": 16, "mean_field_temperature_K": 44, "curie_weiss_temperature_K": -122, "model_keeps_the_order": true, "magnon_bandwidth_meV": 14, "fastest_magnon_speed_km_per_s": 8.6, "mean_spins_with_what_they_induce_μB": {"Ru": 3.0}, "chief_couplings": [{"pair": "Ru–Ru", "distance_Å": 5.6, "neighbours": 4, "spins": "opposed", "J_meV": -2.85}, {"pair": "Ru–Ru", "distance_Å": 5.68, "neighbours": 8, "spins": "half opposed", "J_meV": -2.51}]}, "ground_state": {"method": "r²SCAN", "program": "dft", "energy_above_hull_meV_per_atom": 21, "magnetic_order": "antiferromagnetic"}, "notes_on_the_results": {"notes": ["They are fitted to E = −Σ J e·e over pairs of unit vectors, so a positive J favours parallel spins. There are 4 couplings, out to 8.1 Å, which take in those of longer bonds. Of the couplings, 2 are too small to tell from none, and taken as none. The fit misses the energies by 0.13 meV per spin, where those energies span 22 meV per spin.", "All of one atom's couplings add up to: Ru +11.4 meV. In such a sum each counts as positive where it favours this order. In the model, parallel spins lie 21 meV per spin above this order, with the structure held.", "In the model this order is stable against every small turn, so no spiral, canting or other order lies lower.", "In one direction its order has next to no stiffness, since its layers or chains are hardly coupled or since couplings cancel, and a lone layer or chain of such spins never quite orders. So the Monte Carlo's figure is only an estimate: the temperature at which the order spreads across the finite sample that was simulated, or across one of its layers. Whether and where the real crystal orders would depend on its anisotropy and on quantum fluctuations, which are left out. Couplings that oppose this order cancel 47% of those that favour it. The Monte Carlo's figure is sensitive to errors in that share.", "The magnons are from linear spin-wave theory without anisotropy. The long waves' speed in the slowest direction couldn't be settled.", "The remaining notes are on the crystal's structure and ground state.", "Without a U, the gap in r²SCAN of a compound with moments on an open d shell can be several times too narrow.", "The ground state leaves out spin–orbit coupling, which is strong on Ru, and can change or remove the moments, and with them the order and any gap."]}, "run_times": {"this_property": ["r²SCAN single point, 8 runs (spin-polarised): from 20 s (20 atoms, 36 k-points) to 34 s (40 atoms, 16 k-points) on 4 vCPUs (AMD EPYC), summing to 3.7 min.", "r²SCAN single point, 6 runs (spin-polarised): from 12 s (20 atoms, 32 k-points) to 17 s (40 atoms, 16 k-points) on 16 vCPUs, summing to 87 s.", "UppASD, classical Heisenberg Monte Carlo temperature scan with the model's ground state and spin waves (2 spins and 12 couplings per cell, supercells of some thousands of spins): 21 s on 16 vCPUs (AMD EPYC).", "Together these used 44 vCPU-minutes."]}}